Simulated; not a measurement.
{"formula": "Bi4GeTe7", "space_group": "P-3m1", "property": "formation and cohesive energy", "units": {"formation energy": "eV per atom", "cohesive energy": "eV per atom"}, "notes": ["These energies are for 0 K, without zero-point motion, and without spin–orbit coupling unless their method names it.", "The starting structure is a calculated one from the Materials Project, with 12 atoms in the primitive cell.", "The real crystal has Ge and Bi partly mixed. This is an ordered model of it.", "A method without structure_from relaxed the crystal itself. Its time sums all of its runs on this crystal, with any search of magnetic orders. A method with structure_from starts from that ground state, whose runs its time leaves out, and so does one with relaxed_again_from, which then relaxes the crystal by its own method. Runs on elements and free atoms, which many crystals share, are mostly left out too. Machines differ, so like runs' times can differ severalfold. K-points are counted before symmetry."], "caution": "Some of these results are doubtful; see the notes after them.", "calculated": {"the local density approximation": [{"method": "LDA", "program": "our DFT code", "notes": ["Its PAW files were made for PBE, and in tests two programs' LDA formation energies typically differed by 0.01 eV per atom, and by 0.02 in oxides."], "values": {"formation energy": -0.19}, "vCPU_hours": 0.24, "longest_run": "Our DFT code, LDA relaxation (12 atoms, 98 k-points, 7 steps): 39 s on 4 vCPUs (AMD EPYC)"}], "GGAs": [{"method": "AM05", "program": "VASP 6.6.1", "values": {"formation energy": -0.195}}, {"method": "BLYP", "program": "our DFT code", "caution": "Some of these results are doubtful; see the notes after them.", "values": {"formation energy": -0.198}, "vCPU_hours": 0.34, "longest_run": "Our DFT code, BLYP relaxation (12 atoms, 98 k-points, 27 steps): 2.4 min on 4 vCPUs (AMD EPYC)"}, {"method": "PBE", "program": "VASP 6.6.1", "values": {"formation energy": -0.207}}, {"method": "PBE", "program": "our DFT code", "values": {"formation energy": -0.211}, "vCPU_hours": 0.11, "longest_run": "Our DFT code, PBE relaxation (12 atoms, 98 k-points, 7 steps): 24 s on 4 vCPUs (AMD EPYC)"}, {"method": "PBEsol", "program": "our DFT code", "values": {"formation energy": -0.199}, "vCPU_hours": 0.16, "longest_run": "Our DFT code, PBEsol relaxation (12 atoms, 98 k-points, 7 steps): 30 s on 4 vCPUs (AMD EPYC)"}, {"method": "PBEsol", "program": "VASP 6.6.1", "values": {"formation energy": -0.192}}, {"method": "revPBE", "program": "our DFT code", "caution": "Some of these results are doubtful; see the notes after them.", "values": {"formation energy": -0.228}, "vCPU_hours": 0.27, "longest_run": "Our DFT code, revPBE relaxation (12 atoms, 98 k-points, 14 steps): 93 s on 4 vCPUs (AMD EPYC)"}, {"method": "RPBE", "program": "our DFT code", "caution": "Some of these results are doubtful; see the notes after them.", "values": {"formation energy": -0.217}, "vCPU_hours": 0.22, "longest_run": "Our DFT code, RPBE relaxation (12 atoms, 98 k-points, 11 steps): 49 s on 4 vCPUs (AMD EPYC)"}], "GGAs with dispersion forces": [{"method": "BEEF-vdW", "program": "VASP 6.6.1", "values": {"formation energy": -0.207}}, {"method": "optB86b-vdW", "program": "VASP 6.6.1", "values": {"formation energy": -0.2}}, {"method": "optB88-vdW", "program": "VASP 6.6.1", "values": {"formation energy": -0.204}}, {"method": "PBE+D3", "program": "our DFT code", "values": {"formation energy": -0.209}, "vCPU_hours": 0.13, "longest_run": "Our DFT code, PBE+D3 relaxation (12 atoms, 98 k-points, 7 steps): 29 s on 4 vCPUs (AMD EPYC)"}, {"method": "rev-vdW-DF2", "program": "VASP 6.6.1", "values": {"formation energy": -0.199}}, {"method": "revPBE+D3", "program": "our DFT code", "values": {"formation energy": -0.212}, "vCPU_hours": 0.2, "longest_run": "Our DFT code, revPBE+D3 relaxation (12 atoms, 98 k-points, 8 steps): 34 s on 4 vCPUs (AMD EPYC)"}, {"method": "rVV10", "program": "VASP 6.6.1", "values": {"formation energy": -0.201}}, {"method": "vdW-DF-cx", "program": "VASP 6.6.1", "values": {"formation energy": -0.197}}, {"method": "vdW-DF2", "program": "VASP 6.6.1", "values": {"formation energy": -0.197}}, {"method": "vdW-DF3-opt2", "program": "VASP 6.6.1", "values": {"formation energy": -0.197}}], "meta-GGAs": [{"method": "LAK", "program": "VASP 6.6.1", "values": {"formation energy": -0.125}}, {"method": "MS2", "program": "VASP 6.6.1", "values": {"formation energy": -0.183}}, {"method": "OFR2", "program": "VASP 6.6.1", "notes": ["In our tests this functional took one or more elements, which it isn't run on, to energies that seem too low by over 0.1 eV per atom. A compound could do the same."], "values": {"formation energy": -0.213}}, {"method": "revTPSS", "program": "VASP 6.6.1", "notes": ["In our tests this functional took one or more elements, which it isn't run on, to energies that seem too low by over 0.1 eV per atom. A compound could do the same."], "values": {"formation energy": -0.219}}, {"method": "r²SCAN", "program": "our DFT code", "values": {"formation energy": -0.223, "cohesive energy": 2.63}, "vCPU_hours": 0.12, "longest_run": "Our DFT code, r²SCAN relaxation (12 atoms, 144 k-points, 5 steps): 14 s on 16 vCPUs (Intel Xeon)"}, {"method": "r²SCAN", "program": "VASP 6.6.1", "values": {"formation energy": -0.224, "cohesive energy": 2.63}}, {"method": "r²SCAN", "program": "ABINIT 10.8.3", "values": {"formation energy": -0.228}}, {"method": "r²SCAN+D3", "program": "our DFT code", "values": {"formation energy": -0.226}, "vCPU_hours": 0.15, "longest_run": "Our DFT code, r²SCAN+D3 relaxation (12 atoms, 27 k-points, 6 steps): 16 s on 4 vCPUs (AMD EPYC)"}, {"method": "r²SCAN+D4", "program": "our DFT code", "values": {"formation energy": -0.226}, "vCPU_hours": 0.13, "longest_run": "Our DFT code, r²SCAN+D4 relaxation (12 atoms, 144 k-points, 4 steps): 36 s on 4 vCPUs (Intel Xeon)"}, {"method": "r²SCAN+rVV10", "program": "our DFT code", "values": {"formation energy": -0.227, "cohesive energy": 2.87}, "vCPU_hours": 0.22, "longest_run": "Our DFT code, r²SCAN+rVV10 relaxation (12 atoms, 27 k-points, 7 steps): 22 s on 4 vCPUs (AMD EPYC)"}, {"method": "SCAN", "program": "VASP 6.6.1", "values": {"formation energy": -0.133}}, {"method": "r²SCAN+rVV10, corrected for spin–orbit coupling", "program": "our DFT code", "structure_from": "r²SCAN+rVV10", "spin_orbit_shift_from": {"formation energy": "r²SCAN+rVV10+SOC in our DFT code"}, "values": {"formation energy": -0.16}, "vCPU_hours": 0.049, "longest_run": "Our DFT code, r²SCAN+rVV10+SOC single point with band energies (12 atoms, 36 k-points, bands at 8 k-points): 11 s on 16 vCPUs (AMD EPYC)"}, {"method": "r²SCAN, corrected for spin–orbit coupling", "program": "our DFT code", "structure_from": "r²SCAN", "spin_orbit_shift_from": {"formation energy": "r²SCAN+SOC in our DFT code"}, "values": {"formation energy": -0.151}, "vCPU_hours": 0.12, "longest_run": "Our DFT code, r²SCAN+SOC single point with band energies (12 atoms, 25 k-points, bands at 7 k-points): 15 s on 16 vCPUs (Intel Xeon)"}], "hybrid functionals": [{"method": "B3LYP", "program": "our DFT code", "caution": "Some of these results are doubtful; see the notes after them.", "values": {"formation energy": -0.178}, "vCPU_hours": 3.0, "longest_run": "Our DFT code, B3LYP relaxation (12 atoms, 25 k-points, 17 steps): 4.3 min on 16 vCPUs (AMD EPYC)"}, {"method": "HSE06", "program": "our DFT code", "values": {"formation energy": -0.219}, "vCPU_hours": 1.4, "longest_run": "Our DFT code, HSE06 relaxation (12 atoms, 25 k-points, 7 steps): 93 s on 16 vCPUs (Intel Xeon)"}, {"method": "HSE06", "program": "VASP 6.6.1", "values": {"formation energy": -0.219}}, {"method": "HSE06+D3", "program": "our DFT code", "values": {"formation energy": -0.225}, "vCPU_hours": 1.1, "longest_run": "Our DFT code, HSE06+D3 relaxation (12 atoms, 25 k-points, 8 steps): 1.8 min on 16 vCPUs (AMD EPYC)"}, {"method": "HSEsol", "program": "our DFT code", "values": {"formation energy": -0.215}, "vCPU_hours": 3.3, "longest_run": "Our DFT code, HSEsol relaxation (12 atoms, 25 k-points, 7 steps): 6.2 min on 16 vCPUs (AMD EPYC)"}, {"method": "PBE0", "program": "our DFT code", "values": {"formation energy": -0.217}, "vCPU_hours": 1.8, "longest_run": "Our DFT code, PBE0 relaxation (12 atoms, 25 k-points, 7 steps): 2.3 min on 16 vCPUs (Intel Xeon)"}, {"method": "r²SCAN0", "program": "our DFT code", "values": {"formation energy": -0.207}, "vCPU_hours": 1.6, "longest_run": "Our DFT code, r²SCAN0 relaxation (12 atoms, 25 k-points, 7 steps): 3.8 min on 16 vCPUs (AMD EPYC)"}, {"method": "r²SCANh", "program": "our DFT code", "values": {"formation energy": -0.219}, "vCPU_hours": 0.59, "longest_run": "Our DFT code, r²SCANh relaxation (12 atoms, 25 k-points, 5 steps): 58 s on 16 vCPUs (AMD EPYC)"}, {"method": "HSE06, corrected for spin–orbit coupling", "program": "our DFT code", "structure_from": "HSE06", "spin_orbit_shift_from": {"formation energy": "r²SCAN+SOC in our DFT code"}, "values": {"formation energy": -0.146}, "vCPU_hours": 3.9, "longest_run": "Our DFT code, HSE06+SOC single point with band energies (12 atoms, 25 k-points, bands at 4 k-points): 5.1 min on 16 vCPUs (Intel Xeon)"}]}, "without_a_value": [{"methods": ["r²SCAN-L in VASP"], "why": "It gave no result. The electrons did not reach self-consistency."}], "notes_on_the_results": {"notes_on_several_methods": [{"methods": ["BLYP", "revPBE", "RPBE", "B3LYP"], "note": "Its relaxation moved far from the starting structure, so its bonding may differ from the real crystal's."}, {"methods": ["BLYP", "revPBE", "RPBE", "B3LYP"], "note": "Its layers, chains or molecules are all but unbound in this functional, so its volume probably depends on where the relaxation stopped."}]}}